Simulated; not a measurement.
{"formula": "Rb2K2ZnBi2", "space_group": "R-3m", "property": "spin–orbit splittings at the band edges", "method": {"name": "r²SCAN with spin–orbit coupling", "program": "dft", "known_error": "In our tests on 11 semiconductors with no atom heavier than tellurium, r²SCAN's split-off energies were typically 5% under the measured ones (in Carrier and Wei, arXiv:cond-mat/0403409), while its gaps are usually too narrow, and its spin splittings have had only one test against measurement (Sakano et al., arXiv:1205.3005)."}, "notes": ["The bands, and so the gap, were made self-consistent with spin–orbit coupling, with no atom moved.", "The crystal has an inversion, which with time reversal keeps every level twofold, so no band's spins are split.", "The remaining notes are on the crystal's structure and ground state.", "The ground state's two gaps alone don't show whether spin–orbit coupling has inverted the bands.", "Without spin–orbit coupling, the gap in r²SCAN+rVV10 of a compound of Pb, Bi or Po can be far wider than the real one, as it is in PbTe and Bi₂Te₃.", "With spin–orbit coupling a gap in r²SCAN+rVV10 is usually too narrow, unless the bands are inverted, so it needn't be nearer the real one than the gap without."], "caution": "Some of these results are doubtful; see the notes after them.", "values": {"r²SCAN_gap_without_the_coupling_eV": 0.86, "r²SCAN_gap_with_the_coupling_eV": 0.53, "valence_top_at": "Γ", "conduction_bottom_at": "Γ", "valence_spin_splitting_meV": 0, "valence_spin_splitting_coefficient_α_eV_Å": 0, "conduction_spin_splitting_meV": 0, "conduction_spin_splitting_coefficient_α_eV_Å": 0}, "structure": {"cell": {"a": 6.179, "c": 29.018}, "sites": [["Rb", "6c", 0, 0, 0.3759], ["K", "6c", 0, 0, 0.2092], ["Zn", "3a", 0, 0, 0], ["Bi", "6c", 0, 0, 0.0877]], "relaxed_in": "r²SCAN+rVV10", "starting_structure": "a calculated one from the Open Quantum Materials Database"}, "ground_state": {"method": "r²SCAN+rVV10", "program": "dft", "energy_above_hull_meV_per_atom": 11, "magnetic_order": "none"}, "notes_on_the_results": {"notes": ["In so narrow a gap the coupling may have inverted the bands, which this calculation doesn't check.", "Without the coupling, neither edge is a threefold level that lies clear of the other bands, so no split-off energy is given."]}, "run_times": {"this_property": ["r²SCAN single point, 2 runs (7 atoms): 4 s (32 k-points) and 5 s (108 k-points) on 4 vCPUs (AMD EPYC).", "r²SCAN single point with band energies, 2 runs (7 atoms, 108 k-points): 7 s (bands at 21 k-points) and 9 s (bands at 48 k-points) on 4 vCPUs (AMD EPYC).", "r²SCAN+SOC single point with band energies (7 atoms, 49 k-points, with a search for the band edges over many further k-points): 10 s on 16 vCPUs (Intel Xeon).", "Together these used 4.3 vCPU-minutes."]}}